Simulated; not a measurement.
{"formula": "Hf4TiN5", "space_group": "I4/m", "property": "surface energy and work function", "of": {"face": "(1 0 0)", "termination": "HfN, with HfN at 0.70 Å and TiN at 1.42 Å beneath it as cut"}, "method": {"name": "r²SCAN on a slab", "program": "dft", "known_error": "In our r²SCAN tests on four faces of Fe and Ni, work functions were 0.25 to 1.0 eV too low, and Fe's mean surface energy matched measurement; other magnets' are untested."}, "notes": ["The slab was started in the crystal's magnetic order, and no other was tried at the face.", "The surface stress is rough: in our test on one face of a metal, it went from 0.8 to 1.9 N/m with the mesh and the thickness.", "The moments are sizes, for each element's outermost atoms, however deep those lie. Each is within a sphere whose radius is about 0.4 of its atom's shortest bond, so a change in that bond at the face changes the value by that alone.", "The cut breaks 25.2 Hf–Hf (3.13 to 3.17 Å), 18.9 Hf–N (2.22 to 2.24 Å), 18.9 Hf–Ti (3.15 to 3.17 Å) and 6.3 Ti–N (2.24 Å) bonds per nm², for the two new faces together.", "The slab is bare and stoichiometric. A learned potential (PET-OMat) chose its cut and starting positions, from which r²SCAN relaxed it. A reconstruction may have been missed, and no other thickness was tried.", "The values leave out spin–orbit coupling."], "caution": "The crystal's structure or ground state is in some doubt; see the notes after the results.", "structure": {"cell": {"a": 7.09, "c": 4.479}, "sites": [["Hf", "8h", 0.2015, 0.3961, 0], ["Ti", "2a", 0, 0, 0], ["N", "2b", 0, 0, 0.5], ["N", "8h", 0.0994, 0.6994, 0]], "relaxed_in": "r²SCAN", "starting_structure": "a calculated one from the Alexandria database", "slab": {"atoms": 30, "thickness_A": 10.6, "surface_cell": {"a": 4.48, "b": 7.09, "gamma": 90.0}}}, "values": {"surface_energy_J_per_m2": 2.14, "work_function_eV": 2.73, "tensile_surface_stress_averaged_over_directions_N_per_m": 3.2, "outer_atoms_move_out_from_slab_middle_A": {"N": 0.0, "Hf": -0.12}, "moment_within_spheres_of_topmost_atoms_μB": {"Ti": 0.31}, "their_moment_within_spheres_in_the_crystal_μB": {"Ti": 0.33}}, "ground_state": {"method": "r²SCAN", "program": "dft", "energy_above_hull_meV_per_atom": 37, "magnetic_order": "ferromagnetic"}, "notes_on_the_results": {"notes": ["Another cut of this face gives 2.04 J/m².", "The remaining notes are on the crystal's structure and ground state.", "DFT often gives a metal weak moments that the real one lacks, so this one's may not be real."]}, "run_times": {"this_property": ["The learned potential PET-OMat, first guess at the structure, which DFT may not use (10 atoms): 8 s on 4 vCPUs (AMD EPYC).", "The learned potential PET-OMat, screening and relaxations of candidate slabs, 4 runs (at most 96 atoms): from 30 s (1 face) to 2.3 min (14 faces) on 16 vCPUs (AMD EPYC), summing to 5.1 min.", "r²SCAN relaxation in a fixed cell, 5 runs (spin-polarised, cell with vacuum): from 1.8 min (30 atoms, 54 k-points, 7 steps) to 11 min (60 atoms, 27 k-points, 7 steps) on 16 vCPUs, summing to 24 min.", "r²SCAN single point, 9 runs: from 27 s (10 atoms, 13×13×13 k-mesh, spin-polarised) to 4.3 min (60 atoms, 52 k-points, spin-polarised, cell with vacuum) on 16 vCPUs (AMD EPYC), summing to 17 min.", "Together these used 13 vCPU-hours.", "These runs were for 4 cuts of its faces together."]}}